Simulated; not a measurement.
{"material": "amorphous Ga₄₀Sn₃₆Zn₂₄ oxide", "nominal_atomic_percent": {"Ga": 15.62, "O": 60.94, "Sn": 14.06, "Zn": 9.38}, "how_its_cells_were_made": "The learned potential PET-MAD-S 1.6 cooled 6 melts of about 100 atoms (starting temperature 3300 to 3700 K) at 72 to 82 K/ps, with its pressure corrected to DFT's, to 45% of their starting temperature, and then to 300 K in a few ps. VASP, in r²SCAN+rVV10 without spin, then relaxed each glass's atoms and volume at 0 K. Springs kept the hot anions from pairing. So fast a quench leaves more disorder than a real glass has, and the composition may really crystallise or unmix.", "cell": "Number 5 of 6. One cell's values scatter about the glass's.", "atoms_in_the_cell": {"Ga": 16, "O": 62, "Sn": 14, "Zn": 10}, "structure": {"method": "A learned potential's quench, last relaxed in r²SCAN+rVV10 by our DFT code.", "cubic_cell_side_angstrom": 10.718, "positions_angstrom": {"Ga": [[0.96, 1.19, 9.16], [6.69, 3.71, 10.63], [4.84, 0.16, 5.73], [8.8, 1.4, 0.69], [6.58, 3.54, 5.81], [1.08, 10.61, 1.13], [3.77, 7.92, 7.09], [9.57, 6.92, 4.55], [3.45, 9.58, 10.02], [0.91, 6.69, 6.47], [4.68, 2.45, 8.27], [1.69, 2.11, 6.48], [6.18, 10.06, 0.34], [8.84, 10.21, 9.08], [1.04, 8.02, 2.98], [6.7, 8.73, 4.31]], "O": [[10.11, 6.93, 2.81], [1.67, 5.23, 7.37], [2.83, 3.17, 5.44], [7.59, 5.11, 5.69], [9.22, 4.71, 8.1], [3.61, 9.6, 6.19], [4.11, 0.72, 4.12], [10.67, 2.59, 6.18], [5.28, 2.74, 9.99], [3.93, 3.07, 2.29], [9.44, 10.61, 4.67], [5.55, 7.72, 5.5], [9.04, 3.25, 4.26], [5.29, 3.76, 7.04], [4.68, 6.3, 7.55], [7.86, 10.66, 10.62], [0.19, 9.64, 2.35], [8.24, 2.78, 10.33], [6.33, 5.52, 10.61], [2.45, 9.15, 3.76], [8.22, 7.96, 5.21], [4.81, 6.09, 2.09], [2.66, 0.7, 1.83], [2.29, 1.2, 7.9], [5.35, 1.09, 7.2], [8.57, 1.11, 2.49], [8.73, 6.65, 0.27], [0.48, 8.03, 4.92], [1.52, 0.89, 4.96], [1.91, 8.09, 7.4], [1.2, 7.53, 1.04], [4.7, 5.08, 4.64], [6.69, 3.26, 1.7], [0.28, 10.13, 6.97], [4.37, 8.55, 8.79], [9.75, 8.7, 9.55], [7.24, 5.6, 2.9], [10.49, 5.54, 5.34], [1.67, 10.27, 10.04], [7.61, 8.6, 2.6], [7.93, 9.93, 7.54], [9.86, 1.04, 8.86], [0.8, 3.05, 9.65], [4.7, 0.16, 10.25], [1.81, 4.83, 0.75], [3.25, 3.66, 8.35], [6.15, 8.19, 0.15], [0.24, 6.01, 9.69], [3.51, 6.17, 9.98], [2.94, 6.66, 5.71], [5.09, 8.51, 3.21], [10.01, 7.39, 7.22], [6.11, 2.79, 4.23], [2.44, 6.62, 3.08], [10.68, 1.27, 0.65], [0.88, 2.54, 3.05], [7.23, 7.0, 8.36], [6.52, 10.52, 4.93], [9.86, 4.27, 1.4], [7.92, 2.59, 6.69], [3.48, 8.73, 0.98], [5.63, 0.25, 1.92]], "Sn": [[5.48, 4.28, 2.94], [9.32, 4.12, 6.16], [1.89, 4.78, 9.36], [3.6, 4.8, 6.55], [4.15, 6.95, 4.11], [9.17, 6.71, 8.9], [7.09, 6.95, 1.44], [2.74, 2.12, 3.62], [1.64, 9.63, 5.63], [3.91, 9.98, 2.61], [5.43, 6.85, 9.35], [10.22, 1.66, 4.3], [3.0, 6.57, 1.15], [10.54, 6.07, 0.99]], "Zn": [[9.06, 9.85, 2.85], [8.44, 4.04, 2.63], [0.67, 3.12, 1.13], [4.54, 1.76, 0.83], [7.38, 0.81, 6.78], [9.55, 3.05, 8.98], [0.61, 8.91, 8.51], [9.32, 9.31, 6.29], [6.76, 1.18, 3.34], [6.9, 6.72, 6.47]]}}, "density": {"method": "The volume that VASP's r²SCAN+rVV10 gave after the learned potential's quench.", "known_error": "It was 4% from the measured density (root mean square) in 45 oxide glasses and dense films.", "g_per_cm3": 5.97}, "thermal_conductivity": {"method": "Calculated by the harmonic theory of Allen and Feldman, in r²SCAN+rVV10 without spin, by our plane-wave PAW DFT code. That relaxed the cell's atoms again at its volume, to 0.003 eV/Å, and found its force constants by perturbation theory, at 500 eV and Γ. They were interpolated to 4×4×4 wavevectors, with the long-ranged forces of the Born charges. A mode's diffusivity sums its couplings to the others by the heat flux, and we gave that sum's delta function a Gaussian's standard deviation of 1 meV, which is four spacings of the lower half of the modes. The modes have Bose–Einstein statistics, and the structure is frozen at every temperature. Anharmonicity, the long free paths of sound waves, any electrons' heat and a film's interfaces are left out.", "known_error": "It usually reads low, and it failed its check on films. For about 55 bulk oxide glasses at room temperature, it gave a median 0.8 of the measured value, and 0.65 to 1.1 for eight in ten. About a quarter of those were measured as diffusivities, which we multiplied by our own heat capacities. For 19 oxide and nitride films the median was 0.8 too, but that range was 0.5 to 1.6, and it predicted the changes between one laboratory's films no better than assuming none. In–Zn and In–Ga–Zn oxides read 0.45 to 0.75, and no oxide of Hf or Zr could be checked. Other temperatures are nearly unchecked, and the cold values can be much lower still, as Si₃N₄'s was at 100 K.", "at_300_k_w_per_m_k": 0.845, "along_x_y_and_z_at_300_k_w_per_m_k": [0.845, 0.841, 0.848], "by_temperature_w_per_m_k": {"100 K": 0.46, "150 K": 0.615, "200 K": 0.72, "250 K": 0.794, "300 K": 0.845, "400 K": 0.908, "500 K": 0.942, "600 K": 0.963}}, "dielectric_response": {"method": "Perturbation theory in r²SCAN+rVV10 by our DFT code, on a shifted 2×2×2 mesh, with the ions' part from the harmonic modes at Γ. One soft mode can dominate that part in a cell.", "known_error": "These weren't themselves checked against measurements. In 356 oxide cells both constants were a median 2% above those of a method in VASP, whose static constant erred by about 25% against measured oxides. That one was 1.6 to 1.8 times too high for five of nine films with much La or Zr, and only 0.4 to 0.6 of the four highest measured constants, those of Nb₂O₅, SrTa₂O₆, LaLuO₃ and a bismuth borate.", "electronic_dielectric_constant": 4.03, "static_dielectric_constant": 14.2, "mean_born_charges_e": {"Ga": 2.98, "O": -2.04, "Sn": 4.06, "Zn": 2.2}}, "run_times": ["r²SCAN+rVV10 relaxation, perturbation theory with a field and Allen–Feldman sums in our DFT code (102 atoms): 588 s on 16 vCPUs (AMD EPYC)."]}